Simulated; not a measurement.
{"material": "amorphous SiO₂/largely crystalline HfO₂ with an oxide layer of In, at 3.6×10¹⁴ cations/cm²", "family": "thinner and thicker dipole layers between amorphous silica and largely crystalline hafnia", "design": {"dopant": "In", "codopant": null, "share": 50, "cations": 4}, "added_cations_1e14_per_cm2": {"In": 3.63}, "method": "Learned potentials made this structure. NEP89 quenched the two films, and PET-MAD relaxed them, and then, with every mass set to 25 u, melted the middle of the stack at 5000 K, held it at 3200 K for 4.5 ps, cooled it to 1400 K in 9 ps and then to 100 K, and relaxed it. r²SCAN at 500 eV (PAW, Γ point, dipole correction) then relaxed it for up to 12 steps, towards 0.12 eV/Å. Atoms tagged 0 stayed where the potentials put them, and those tagged 2 moved as one body. The undoped stacks' and crystalline oxides' values were calculated beforehand in the DFT code, with the same PAW files. A threshold shift is the vacuum step of a blank, which is the same stack with a layer of HfO₂, less this stack's. The blank's layer has as many cations as this one. What HSE06 adds to the blank is taken from a blank with eight. No cell was tested for whether bonds still join the silica to the hafnia.", "check_against_measurements": "At this dose the method failed its check. With La, Al and Y, mean shifts from the blank were 0.165 V off, where predicting no shift gives 0.166, though the three came out in the measured order. From the stack with no layer, which wasn't the check's zero, they were 0.05 V off. The measured values were interpolated or scaled from other doses, and the other elements and quantities are unchecked at this one. No measured shift was compared for In.", "limits": "There is no silicon channel, gate metal or fixed charge, and the layer was put at the interface by hand. The potentials have no explicit long-range electrostatics. PET-MAD's energies favour large dipoles more than r²SCAN's do, so it probably exaggerates differences between layers. The slab's free faces can set its gap. The melt's height is fixed by an assumed volume for each oxide, which the added thickness mostly repeats.", "note": "This is one small glass. Its step scatters from glass to glass by 0.6 to 1.2 V, depending on the layer, so only the mean of many is a prediction. A state's shares are as the DFT code divides it among the atoms, and another division would give other shares.", "zero_of_the_shifts": "The blank only adds HfO₂ to HfO₂, which should shift nothing, yet its vacuum step lies 0.21 ± 0.05 V from that of the stack with no layer, for an unknown cause. So the zero of these shifts is unsure by about that much, and those from the blank were mostly more negative than the measured ones. This layer's mean shift is negative from the blank and positive from the stack with no layer, so the calculation doesn't show which way it moves a threshold.", "threshold_shift_of_all_cells_V": {"mean": -0.152, "standard_error": 0.062, "cells": 127, "mean_from_the_stack_with_no_layer": 0.06}, "r2SCAN": {"vacuum_step_hafnia_less_silica_eV": -0.678, "slab_gap_eV": 3.152, "highest_filled_state_shares": {"O": 0.95, "Si": 0.0, "Hf": 0.05, "In": 0.0}, "lowest_empty_state_shares": {"O": 0.52, "Si": 0.03, "Hf": 0.05, "In": 0.4}, "threshold_shift_V": -0.322, "largest_force_left_eV_per_angstrom": 0.12, "dopants": {"In": {"effective_coordination_number": 4.71, "oxygen_bond_angstrom": 2.15, "share_of_its_oxygens_on_Si": 0.31, "share_of_its_oxygens_on_Hf": 0.62}}, "Si_O_Si_bridges": 46, "oxygens_on_one_Si": 4, "O_O_bonds": 0}, "structure_from_the_learned_potentials": {"cell_angstrom": [10.5, 10.5, 28.0], "elements": "O O Si O O O O Si Si O O Si O O O Si O O Si Si Si O O Si O O O Si O O Si Si O O O O O Si Si O O O Si Si O O Si O O Si O O O O O O O O O Si O Si Si O O O O Si Si O O Si O Hf O Hf O Hf Hf O O Hf Hf O O O O Hf O O O O O O O Hf O Hf O Hf O Hf O O Hf O O Hf O O O Hf O Hf O O O O O Hf O O O Hf O O O O Hf Hf O Hf Hf Hf O O O Hf O O O O O Hf O O In In O O O In In O", "tags": "0111010001010011100100100000110011000100101011101110101000011010111101111122111211212222112221121111121221112222222211111211121212211212222112221111111111", "positions_angstrom": [[2.293, 9.936, 7.361], [6.032, 0.937, 11.017], [4.002, 7.384, 11.75], [2.755, 4.864, 11.133], [10.026, 10.475, 7.566], [7.522, 7.876, 13.525], [7.614, 9.796, 6.257], [3.198, 8.731, 6.767], [0.568, 2.601, 8.834], [3.945, 1.06, 12.442], [9.346, 1.275, 5.469], [3.368, 10.377, 11.41], [1.461, 1.271, 8.842], [9.196, 4.045, 5.601], [5.661, 3.148, 12.498], [6.048, 6.186, 9.961], [5.12, 6.858, 12.817], [6.15, 9.936, 8.413], [1.002, 10.329, 8.261], [6.886, 4.043, 11.894], [3.392, 6.002, 7.643], [3.493, 7.612, 7.92], [7.25, 5.282, 12.858], [0.441, 7.893, 5.966], [5.853, 1.203, 6.451], [0.282, 7.858, 7.608], [1.754, 5.787, 7.709], [6.083, 5.442, 6.908], [7.001, 7.086, 10.952], [3.975, 0.134, 9.87], [0.398, 6.431, 8.418], [9.341, 2.633, 6.39], [6.346, 4.648, 10.476], [4.03, 2.773, 10.445], [2.081, 8.043, 5.694], [0.166, 2.857, 7.292], [4.703, 9.292, 6.285], [3.129, 3.974, 9.855], [6.062, 10.117, 6.796], [10.09, 9.16, 5.385], [1.864, 2.923, 14.202], [6.029, 2.026, 8.912], [0.56, 3.655, 13.575], [9.2, 10.286, 6.161], [0.646, 9.474, 9.623], [1.66, 3.642, 9.322], [0.291, 9.932, 11.148], [9.614, 5.577, 7.823], [9.595, 0.626, 11.216], [4.933, 2.048, 11.597], [9.77, 2.748, 9.769], [6.267, 6.156, 8.351], [2.399, 7.12, 11.974], [4.55, 5.86, 6.442], [1.77, 10.473, 11.653], [10.116, 6.56, 5.455], [7.469, 5.895, 6.135], [5.995, 3.833, 6.912], [8.076, 2.392, 7.37], [5.548, 0.553, 9.494], [4.051, 8.998, 11.847], [9.087, 5.544, 6.246], [9.485, 2.257, 11.275], [3.85, 4.76, 8.613], [10.13, 8.84, 12.103], [0.731, 5.123, 12.748], [4.555, 6.784, 10.317], [1.503, 5.844, 11.474], [6.465, 2.39, 7.394], [8.094, 2.945, 11.77], [0.632, 6.28, 10.07], [6.767, 6.847, 12.594], [6.487, 7.257, 18.756], [8.281, 0.913, 18.462], [4.744, 0.609, 20.605], [8.236, 1.87, 22.184], [9.894, 3.552, 14.783], [1.256, 6.177, 18.451], [2.951, 3.509, 17.343], [6.482, 3.022, 22.613], [7.09, 0.335, 14.064], [6.586, 8.717, 17.362], [9.982, 4.456, 21.082], [10.005, 9.994, 18.969], [4.743, 5.858, 20.6], [9.989, 0.58, 22.558], [1.232, 0.614, 20.601], [4.738, 7.118, 22.181], [1.274, 4.78, 16.98], [4.752, 7.746, 16.916], [9.991, 8.271, 22.611], [8.239, 8.586, 20.798], [4.741, 8.585, 20.793], [6.411, 2.674, 15.204], [8.27, 7.524, 16.938], [4.737, 1.871, 22.184], [10.029, 2.066, 18.685], [4.736, 6.18, 18.45], [6.474, 4.75, 18.915], [6.424, 3.486, 17.067], [9.913, 0.453, 14.436], [1.233, 1.871, 22.183], [2.952, 2.045, 18.787], [1.233, 3.338, 20.792], [1.235, 7.122, 22.178], [3.07, 9.983, 18.71], [10.007, 7.259, 18.761], [10.006, 3.556, 17.145], [6.492, 0.58, 22.556], [4.736, 3.332, 20.789], [2.985, 5.829, 22.544], [9.989, 9.708, 21.085], [8.232, 5.864, 20.601], [2.984, 4.452, 21.079], [8.233, 3.337, 20.794], [1.227, 5.862, 20.598], [5.301, 10.262, 16.82], [2.982, 4.754, 18.952], [1.272, 2.257, 16.833], [9.962, 8.711, 17.371], [1.225, 7.65, 16.856], [2.986, 8.268, 22.61], [4.486, 2.22, 16.826], [4.76, 0.905, 18.443], [9.963, 4.736, 18.866], [6.486, 5.829, 22.557], [8.176, 4.686, 16.956], [6.486, 8.27, 22.615], [2.945, 8.801, 17.057], [6.492, 9.704, 21.087], [8.244, 0.613, 20.603], [1.21, 0.925, 18.479], [8.208, 6.057, 18.458], [6.484, 4.455, 21.084], [6.506, 9.98, 18.987], [9.984, 3.022, 22.611], [2.986, 0.579, 22.552], [8.238, 7.118, 22.185], [2.985, 3.02, 22.609], [1.049, 10.126, 16.906], [8.287, 9.996, 17.036], [1.238, 8.588, 20.787], [9.982, 5.83, 22.554], [2.989, 9.704, 21.084], [3.189, 10.393, 15.304], [8.441, 2.194, 16.825], [5.156, 0.883, 15.013], [8.619, 9.584, 13.304], [0.082, 2.69, 12.346], [4.699, 4.75, 16.986], [6.494, 2.03, 18.518], [8.352, 1.911, 14.723], [1.404, 0.972, 14.984], [2.977, 7.28, 18.605]]}, "structure_after_r2SCAN": {"cell_angstrom": [10.5, 10.5, 28.0], "elements": "O O Si O O O O Si Si O O Si O O O Si O O Si Si Si O O Si O O O Si O O Si Si O O O O O Si Si O O O Si Si O O Si O O Si O O O O O O O O O Si O Si Si O O O O Si Si O O Si O Hf O Hf O Hf Hf O O Hf Hf O O O O Hf O O O O O O O Hf O Hf O Hf O Hf O O Hf O O Hf O O O Hf O Hf O O O O O Hf O O O Hf O O O O Hf Hf O Hf Hf Hf O O O Hf O O O O O Hf O O In In O O O In In O", "tags": "0111010001010011100100100000110011000100101011101110101000011010111101111122111211212222112221121111121221112222222211111211121212211212222112221111111111", "positions_angstrom": [[2.293, 9.936, 7.361], [6.076, 0.97, 10.992], [4.139, 7.467, 11.717], [2.795, 4.985, 11.074], [10.026, 10.475, 7.566], [7.62, 7.977, 13.442], [7.614, 9.796, 6.257], [3.198, 8.731, 6.767], [0.568, 2.601, 8.834], [4.015, 1.142, 12.392], [9.346, 1.275, 5.469], [3.463, 10.414, 11.412], [1.461, 1.271, 8.842], [9.196, 4.045, 5.601], [5.706, 3.198, 12.442], [6.139, 6.192, 9.963], [5.225, 6.904, 12.79], [6.15, 9.936, 8.413], [1.002, 10.329, 8.261], [6.983, 4.076, 11.92], [3.392, 6.002, 7.643], [3.493, 7.612, 7.92], [7.342, 5.336, 12.856], [0.441, 7.893, 5.966], [5.853, 1.203, 6.451], [0.282, 7.858, 7.608], [1.754, 5.787, 7.709], [6.083, 5.442, 6.908], [7.108, 7.105, 10.919], [4.001, 0.176, 9.852], [0.398, 6.431, 8.418], [9.341, 2.633, 6.39], [6.478, 4.662, 10.475], [4.037, 2.83, 10.414], [2.081, 8.043, 5.694], [0.166, 2.857, 7.292], [4.703, 9.292, 6.285], [3.109, 4.012, 9.85], [6.062, 10.117, 6.796], [10.09, 9.16, 5.385], [2.15, 3.164, 13.796], [6.029, 2.026, 8.912], [0.776, 3.863, 13.323], [9.2, 10.286, 6.161], [0.699, 9.488, 9.632], [1.627, 3.655, 9.366], [0.389, 9.958, 11.161], [9.614, 5.577, 7.823], [9.734, 0.685, 11.253], [4.982, 2.117, 11.517], [9.711, 2.715, 9.688], [6.267, 6.156, 8.351], [2.521, 7.276, 11.872], [4.55, 5.86, 6.442], [1.873, 10.47, 11.671], [10.116, 6.56, 5.455], [7.469, 5.895, 6.135], [5.995, 3.833, 6.912], [8.076, 2.392, 7.37], [5.573, 0.555, 9.486], [4.239, 9.079, 11.831], [9.087, 5.544, 6.246], [9.567, 2.311, 11.235], [3.85, 4.76, 8.613], [10.231, 8.846, 12.086], [0.8, 5.372, 12.645], [4.661, 6.825, 10.299], [1.592, 6.027, 11.39], [6.465, 2.39, 7.394], [8.194, 2.963, 11.839], [0.657, 6.386, 10.042], [6.876, 6.902, 12.566], [6.873, 7.781, 18.324], [8.626, 1.409, 18.078], [5.126, 1.163, 20.174], [8.618, 2.425, 21.753], [10.182, 3.751, 14.541], [1.642, 6.703, 18.007], [3.315, 4.01, 16.917], [6.864, 3.576, 22.182], [7.306, 0.49, 13.923], [6.948, 9.217, 16.939], [10.364, 5.011, 20.65], [10.364, 10.52, 18.539], [5.125, 6.413, 20.168], [10.371, 1.135, 22.127], [1.615, 1.168, 20.169], [5.12, 7.673, 21.75], [1.639, 5.276, 16.547], [5.14, 8.187, 16.476], [10.374, 8.826, 22.18], [8.621, 9.141, 20.366], [5.123, 9.14, 20.361], [6.8, 3.004, 14.853], [8.652, 8.05, 16.487], [5.119, 2.425, 21.753], [10.408, 2.584, 18.3], [5.117, 6.674, 18.008], [6.865, 5.28, 18.478], [6.84, 4.0, 16.641], [10.193, 0.625, 14.19], [1.616, 2.426, 21.752], [3.326, 2.598, 18.402], [1.615, 3.892, 20.36], [1.617, 7.676, 21.746], [3.413, 10.516, 18.302], [10.385, 7.79, 18.321], [10.382, 4.027, 16.764], [6.875, 1.135, 22.124], [5.118, 3.887, 20.358], [3.367, 6.383, 22.112], [10.371, 10.263, 20.653], [8.614, 6.419, 20.169], [3.366, 5.006, 20.648], [8.615, 3.892, 20.362], [1.61, 6.416, 20.166], [5.556, 10.692, 16.486], [3.363, 5.292, 18.508], [1.649, 2.741, 16.437], [10.341, 9.234, 16.936], [1.618, 8.169, 16.442], [3.368, 8.823, 22.178], [4.749, 2.646, 16.341], [5.091, 1.435, 18.047], [10.342, 5.276, 18.442], [6.869, 6.383, 22.126], [8.556, 5.202, 16.525], [6.868, 8.825, 22.183], [3.361, 9.3, 16.643], [6.874, 10.258, 20.656], [8.626, 1.168, 20.171], [1.586, 1.45, 18.085], [8.599, 6.586, 18.018], [6.867, 5.01, 20.652], [6.901, 10.512, 18.56], [10.366, 3.577, 22.18], [3.368, 1.134, 22.12], [8.62, 7.673, 21.754], [3.367, 3.575, 22.178], [1.397, 10.642, 16.514], [8.634, 10.531, 16.608], [1.62, 9.143, 20.356], [10.365, 6.384, 22.122], [3.371, 10.259, 20.653], [3.499, 10.705, 14.95], [8.767, 2.711, 16.511], [5.41, 1.301, 14.696], [8.77, 9.665, 13.282], [0.26, 2.91, 12.094], [5.09, 5.203, 16.563], [6.808, 2.557, 18.082], [8.654, 2.05, 14.52], [1.701, 1.282, 14.664], [3.371, 7.794, 18.194]]}, "run_times": ["melt and quench of 2 cells with the learned potential PET-MAD, 64 runs (154 atoms): 1,990 to 5,156 s each on 4 vCPUs (AMD EPYC, Intel Xeon).", "r²SCAN relaxation, 127 runs (154 atoms): 94 to 569 s each on 16 vCPUs (AMD EPYC, Intel Xeon).", "HSE06 single point, 4 runs (154 atoms): 332 to 412 s each on 16 vCPUs (AMD EPYC)."]}